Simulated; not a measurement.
{"formula": "V3Ge0.5Al0.5", "space_group": "Pm-3n", "property": "random alloy", "of": {"alloy": "V3Ge1-xAlx", "x": 0.5}, "method": {"name": "r²SCAN on a special quasirandom cell of 64 atoms, at 0 K and without the entropy of mixing", "program": "The DFT code, and icet 4.0 for the arrangement", "known_error": "We have no test on such alloys, and in our tests on eight alloys of two metals, the mixing energy missed the measured or fitted one by 17 meV per atom on average, and by 48 in Cu–Au."}, "notes": ["In our tests on metals, r²SCAN made strong magnets' moments 14% too large on average, and gave moments to many that have no magnetic order, which can also shift a mixing energy.", "The distances are means over each shared site's 12 nearest atoms.", "The formation energy is relative to bcc V, fcc Al and diamond Ge."], "caution": "Some of these results are doubtful; see the notes after them.", "values": {"mixing_energy_meV_per_atom": 2.1, "interaction_parameter_eV_per_shared_site": 0.033, "formation_energy_eV_per_atom": -0.281, "net_spin_moment_μB_per_atom": 0.0, "mean_sizes_of_spin_moments_in_atomic_spheres_μB": {"V": 0.81}, "density_g_per_cm3": 6.14, "volume_Å3_per_atom": 13.71, "volume_above_vegards_law_percent": -0.2, "mean_nearest_neighbour_distances_Å": {"V–Ge": 2.67, "V–Al": 2.68}}, "structure": {"cell": {"a": 4.786}, "sites": [["V", "6c", 0.25, 0, 0.5], [{"Ge": 0.5, "Al": 0.5}, "2a", 0, 0, 0]], "relaxed_in": "r²SCAN", "starting_structure": "one between the relaxed V3Ge and V3Al, both begun in the structure of V3Ge, which is a measured one from the Crystallography Open Database"}, "ground_state": {"method": "r²SCAN", "program": "dft", "energy_above_hull_meV_per_atom": 50}, "notes_on_the_results": {"notes": ["Those differ slightly, which adds to the error of any difference between the runs, and can by itself fail a check.", "By a learned potential, V3Al would distort in this structure and gain 3 meV per atom. Its energy and volume leave that out, while the alloy's cell was free to distort, so the mixing energy may be too low, and the departure from Vegard's law may be the distortion's.", "Among measured and predicted phases the hull is of V3Al (Fm-3m) and V3Ge (Pm-3n), and lies 48 meV per atom below the end members in this structure, from which the mixing energy is taken.", "The mixing energy takes the end members on the cell's own k-points, and would be 2.1 meV per atom with them on their usual meshes. In our tests on small cells of metals, the k-points left errors of up to 4 meV per atom in the mixing energy.", "The cell's spins were started in the antiferromagnetic order that was found for V3Al. Another cell, which was started in V3Ge's order, gave a mixing energy of 2.3 meV per atom, at x = 0.5. No other start was tried, so a lower state may exist, and a real alloy's spins may be disordered. The mixing energy is taken from each end member's own lowest state, which for V3Ge is ferromagnetic.", "Of its spins, 20 of the 48 on V ended reversed.", "The structure is the supercell's average, in V3Ge's symmetry, and the atoms lie up to 0.04 Å from its sites. A learned potential took the relaxation's first steps, and DFT finished it.", "Another structure of this formula, one from the Materials Project in space group Pm-3, lies 3 meV per atom above the crystal, which counts as a tie, and its volume is about 2% smaller."]}, "run_times": {"this_property": ["r²SCAN single point, 11 runs (8 atoms): from 6 s (500 k-points, light settings) to 53 s (500 k-points, spin-polarised, light settings) on 4 vCPUs, summing to 3.7 min.", "r²SCAN single point, 3 runs (16 atoms, spin-polarised, light settings): from 5 s to 16 s (both of those: 250 k-points) on 16 vCPUs, summing to 28 s.", "r²SCAN relaxation (8 atoms, 500 k-points, spin-polarised, 4 steps): 4 s on 16 vCPUs (AMD EPYC).", "r²SCAN single point (16 atoms, 432 k-points, spin-polarised): 31 s on 16 vCPUs (AMD EPYC).", "r²SCAN single point (8 atoms, 500 k-points, spin-polarised, light settings): 86 s on 4 vCPUs (AMD EPYC).", "r²SCAN single point with band energies, 2 runs (8 atoms, 864 k-points, bands at 85 k-points, spin-polarised): 9 to 10 s each on 16 vCPUs (AMD EPYC).", "The learned potential PET-OMat, first guess at the structure, which DFT may not use (8 atoms): 9 s on 4 vCPUs (AMD EPYC).", "r²SCAN single point, 14 runs (8 atoms): from 4 s (5×5×5 k-mesh, spin-polarised) to 53 s (1,200 k-points, spin-polarised) on 4 vCPUs (AMD EPYC), summing to 3.7 min.", "r²SCAN single point, 12 runs (spin-polarised): from 8 s (16 atoms, 6×6×6 k-mesh, light settings) to 11 min (64 atoms, 150 k-points) on 16 vCPUs, summing to 25 min.", "r²SCAN relaxation, 9 runs (spin-polarised): from 5 s (8 atoms, 500 k-points, 4 steps) to 21 min (64 atoms, 4×4×4 k-mesh, 6 steps) on 16 vCPUs (AMD EPYC), summing to 66 min.", "r²SCAN single point with band energies (8 atoms, 864 k-points, bands at 213 k-points, spin-polarised): 23 s on 16 vCPUs (AMD EPYC).", "The learned potential PET-OMat, relaxations of the shaken end members, with the choice of their supercell, 2 runs (64 atoms): 57 to 61 s each on 4 vCPUs (AMD EPYC).", "icet and the learned potential PET-OMat, search for a special quasirandom structure, and its relaxation to start DFT from, 2 runs (64 atoms): 39 to 46 s each on 4 vCPUs (AMD EPYC).", "Together these used 26 vCPU-hours.", "Its runs, timed or not, include those on its pure end members."]}}